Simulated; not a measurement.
{"formula": "Ni3Zn2", "space_group": "R-3m", "property": "electric field gradients and quadrupole couplings", "method": {"name": "r²SCAN", "program": "our DFT code", "known_error": "In our tests on 74 crystals, 83 quadrupole couplings of various elements lay typically 10% from the measured ones, and within 25% four times in five, though small ones can be far off."}, "notes": ["The gradients are for atoms at rest. Vzz is the tensor's principal value of largest size. A coupling is the size of eQVzz/h, for the isotope's tabulated quadrupole moment Q (Stone, IAEA, INDC(NDS)-0833, 2021). A site's number counts its element's sites in the structure's order."], "caution": "Some of these results are doubtful; see the notes after them.", "values": {"sites": {"Ni1": {"Vzz_1e21_V_per_m2": -1.51, "asymmetry": 0.0, "isotope": "61Ni", "quadrupole_coupling_size_MHz": 5.93, "highest_NQR_line_MHz": 2.96}, "Ni2": {"Vzz_1e21_V_per_m2": 0.49, "asymmetry": 0.0, "isotope": "61Ni", "quadrupole_coupling_size_MHz": 1.94, "highest_NQR_line_MHz": 0.968}, "Zn": {"Vzz_1e21_V_per_m2": 1.84, "asymmetry": 0.0, "Vzz_axis": "along c (along its bonds to Ni and Zn)", "isotope": "67Zn", "quadrupole_coupling_size_MHz": 5.43, "highest_NQR_line_MHz": 1.63}}}, "structure": {"cell": {"a": 3.992, "c": 12.348}, "sites": [["Ni", "3a", 0, 0, 0], ["Ni", "6c", 0, 0, 0.2008], ["Zn", "6c", 0, 0, 0.4004]], "relaxed_in": "r²SCAN", "starting_structure": "a calculated one from the Alexandria database"}, "ground_state": {"method": "r²SCAN", "program": "our DFT code", "energy_above_hull_meV_per_atom": 87, "magnetic_order": "none"}, "notes_on_the_results": {"notes": ["The gradient at Ni1 and Ni2 is less sure than the known error says. In our repeats of gradients over 0.3 × 10²¹ V/m² that passed our other checks, our DFT code's and VASP's sizes differed by over a quarter at 17 of 48 sites of Ni and 12 of 44 of Ir, against 4% of all others.", "At Ni1 and Ni2, a coarser mesh of k-points may change the gradient by up to a quarter, or by 0.04 × 10²¹ V/m² where it is small."]}, "run_times": {"this_property": ["Our DFT code, r²SCAN single point with electric field gradients (5 atoms, 8,192 k-points): 15 s on 16 vCPUs (AMD EPYC).", "Our DFT code, r²SCAN single point with electric field gradients (5 atoms, 3,584 k-points): 26 s on 4 vCPUs (AMD EPYC).", "Together these used 5.7 vCPU-minutes."]}}